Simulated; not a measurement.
{"formula": "C16H15ClN4O2", "space_group": "P-1", "property": "band gap", "method": {"name": "HSE06, without phonons or spin–orbit coupling, but for the values that name the coupling", "program": "dft", "known_error": ""}, "notes": ["Coordinates of k are in the reciprocal axes of the conventional cell."], "structure": {"cell": {"a": 7.937, "b": 8.171, "c": 12.249, "alpha": 79.89, "beta": 79.23, "gamma": 67.27}, "sites": [["C", "2i", 0.0168, 0.2268, 0.2444], ["C", "2i", 0.0142, 0.3936, 0.2088], ["C", "2i", 0.0161, 0.7674, 0.1119], ["C", "2i", 0.0712, 1.0083, 0.6378], ["C", "2i", 0.0944, 0.8269, 0.6591], ["C", "2i", 0.1279, 0.4312, 0.1099], ["C", "2i", 0.1813, 0.0649, 0.5504], ["C", "2i", 0.2257, 0.7079, 0.5877], ["C", "2i", 0.2604, 0.5778, 0.978], ["C", "2i", 0.3125, 0.9474, 0.4801], ["C", "2i", 0.3319, 0.7681, 0.4994], ["C", "2i", 0.3264, 0.3983, 0.9642], ["C", "2i", 0.3221, 0.7032, 0.9039], ["C", "2i", 0.4709, 0.2566, 0.2616], ["C", "2i", 0.4679, 0.5589, 0.1971], ["C", "2i", 0.4743, 0.8598, 0.1341], ["H", "2i", 0.0336, 0.8957, 0.311], ["H", "2i", -0.0551, 0.7455, 0.1946], ["H", "2i", 0.0735, 0.4956, 0.7447], ["H", "2i", 0.1012, 0.8426, 0.1161], ["H", "2i", 0.1081, 0.1214, 0.1944], ["H", "2i", 0.0835, 0.1567, 0.9457], ["H", "2i", 0.2449, 0.5675, 0.6011], ["H", "2i", 0.3972, 0.9947, 0.4123], ["H", "2i", 0.3691, 0.3335, 0.3238], ["H", "2i", 0.3793, 0.9357, 0.0735], ["H", "2i", 0.4302, 0.6755, 0.4438], ["H", "2i", 0.4107, 0.0942, 0.8808], ["H", "2i", 0.4094, 0.1941, 0.2172], ["H", "2i", 0.4154, 0.8468, 0.6995], ["H", "2i", 0.4038, 0.8782, 0.2187], ["O", "2i", 0.271, 0.8645, 0.9088], ["O", "2i", 0.3434, 0.6178, 0.272], ["N", "2i", 0.1325, 0.5969, 0.072], ["N", "2i", 0.2469, 0.3069, 0.0444], ["N", "2i", 0.4569, 0.3307, 0.8771], ["N", "2i", 0.4581, 0.6224, 0.8179], ["Cl", "2i", 0.1538, 0.2896, 0.5296]], "relaxed_in": "r²SCAN+rVV10", "starting_structure": "a measured one from the Crystallography Open Database"}, "values": {"band_gap_eV": 2.75, "gap_type": "direct", "valence_top_at": "zone-boundary point k = (0, 0.5, 0.5)", "conduction_bottom_at": "zone-boundary point k = (0, 0.5, 0.5)", "least_direct_gap_eV": 2.75, "band_gap_with_spin_orbit_eV": 2.75}, "ground_state": {"method": "r²SCAN+rVV10", "program": "dft", "energy_above_hull_meV_per_atom": 222, "band_gap_eV": 2.13, "magnetic_order": "none"}, "notes_on_the_results": {"notes": ["Spin–orbit coupling doesn't change the gap in r²SCAN on this structure, and so is taken not to change HSE06's.", "The remaining notes are on the crystal's structure and ground state.", "Its volume ends 7% smaller than in the measured structure from which it began. The calculation leaves out thermal and zero-point expansion."]}, "run_times": {"this_property": ["HSE06 single point with band energies (76 atoms, 12 k-points, bands at 6 k-points): 32 s on 32 vCPUs (AMD EPYC).", "r²SCAN single point, 2 runs (76 atoms): 12 s (18 k-points) and 59 s (60 k-points) on 16 vCPUs.", "r²SCAN single point with band energies, 2 runs (76 atoms, 18 k-points): 22 s (bands at 24 k-points) and 50 s (bands at 95 k-points) on 16 vCPUs (Intel Xeon).", "r²SCAN+SOC single point with band energies (76 atoms, 18 k-points, with a search for the band edges over many further k-points): 49 s on 16 vCPUs (AMD EPYC).", "Together these used 68 vCPU-minutes.", "Of these, the runs added for a study of the band edges with spin–orbit coupling (methods run: r²SCAN, r²SCAN+SOC) used 51 vCPU-minutes.", "A calculation may also rest on runs that weren't added for it."]}}